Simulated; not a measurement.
{"formula": "C9H17CoN6", "space_group": "P-1", "property": "orbital make-up of the electronic states", "method": {"name": "r²SCAN+rVV10, with Löwdin's projections of the states", "program": "our DFT code", "known_error": "In our tests on 61 crystals, our DFT code and VASP agreed within 0.05 eV on a centre and 1 point on a share nine times in ten, but another choice of orbitals often changes a share by 10 to 60% of itself, and typically moves a centre by 0.1 eV, or by 0.3 for an early metal's d and 0.7 for a metal's p."}, "notes": ["Our DFT code projects the states on free atoms' orbitals, made orthogonal by Löwdin's method, and our own script averages over energy, so counts and shares are approximate.", "A shell's centre is the mean energy of the middle 80% of its filled states, over all its element's atoms, and its marks are the means around their 10% and 90% points. Its count includes its share of the bonds, so a formally empty shell has one too.", "Energies are from the valence-band top, and states are counted down to −12 eV. A shell may have gaps between its marks, so its centre is a mean and needn't be a level. Weight in a distant band can pull a mark far out, and the centre too.", "The shares of the highest filled and the lowest empty state are means over any states that are degenerate with them. Those within 0.3 eV can differ, since a flatter band nearby can outweigh that state.", "The rest of the states lies in shells that aren't named, such as most elements' outer s, or in no orbital, as between the atoms. Most metals' empty p shells aren't projected on, so their neighbours' counts and shares take in part of that weight.", "The remaining notes are on the crystal's structure and ground state.", "In a crystal of molecules, the gap in r²SCAN+rVV10 was typically 35 to 45% narrower than by G₀W₀ in our tests."], "caution": "Some of these results are doubtful; see the notes after them.", "values": {"filled_shells": {"Co 3d": {"electrons_per_atom": 7.5, "centre_eV": -1.05, "lower_mark_eV": -4.4, "upper_mark_eV": -0.1}, "C 2p": {"electrons_per_atom": 2.8, "centre_eV": -4.21, "lower_mark_eV": -7.7, "upper_mark_eV": -1.9}, "N 2p": {"electrons_per_atom": 3.7, "centre_eV": -3.55, "lower_mark_eV": -7.9, "upper_mark_eV": -1.1}, "H 1s": {"electrons_per_atom": 0.7, "centre_eV": -5.17, "lower_mark_eV": -10.0, "upper_mark_eV": -2.2}}, "shares_within_0.3_eV_of_the_valence_band_top_percent": {"Co 3d": 78, "N 2p": 18, "C 2p": 3, "H 1s": 1, "the rest": 1}, "shares_within_0.3_eV_of_the_conduction_band_bottom_percent": {"Co 3d": 55, "N 2p": 23, "C 2p": 4, "H 1s": 3, "the rest": 14}, "shares_of_the_highest_filled_state_percent": {"Co 3d": 75, "N 2p": 20, "C 2p": 3, "H 1s": 1, "the rest": 1}, "shares_of_the_lowest_empty_state_percent": {"Co 3d": 55, "N 2p": 21, "C 2p": 4, "H 1s": 4, "the rest": 16}}, "structure": {"cell": {"a": 6.505, "b": 7.057, "c": 13.989, "alpha": 77.82, "beta": 79.26, "gamma": 67.89}, "sites": [["Co", "2i", 0.236, 0.4507, 0.2178], ["C", "2i", 0.018, 0.5858, 0.7032], ["C", "2i", 0.0102, 0.7755, 0.0747], ["C", "2i", 0.0646, 0.141, 0.8292], ["C", "2i", 0.0524, 0.8097, 0.3321], ["C", "2i", 0.2396, 0.7027, 0.3963], ["C", "2i", 0.2932, 0.4712, 0.4221], ["C", "2i", 0.3204, 0.1866, 0.1871], ["C", "2i", 0.4724, 0.1364, 0.3734], ["C", "2i", 0.5023, 0.5241, 0.8579], ["N", "2i", 0.0833, 0.5478, 0.0992], ["N", "2i", 0.1201, 0.7519, 0.2327], ["N", "2i", 0.1717, 0.6113, 0.6521], ["N", "2i", 0.3357, 0.5133, 0.9017], ["N", "2i", 0.3648, 0.0271, 0.1621], ["N", "2i", 0.4016, 0.3603, 0.3371], ["H", "2i", 0.0027, 0.9783, 0.325], ["H", "2i", 0.0536, 0.4965, 0.8906], ["H", "2i", 0.0934, 0.2336, 0.6356], ["H", "2i", 0.1053, -0.0269, 0.8396], ["H", "2i", 0.1249, 0.1658, 0.9721], ["H", "2i", 0.1537, 0.8148, 0.0349], ["H", "2i", 0.1422, 0.4349, 0.4513], ["H", "2i", 0.2118, 0.1769, 0.7919], ["H", "2i", 0.1881, 0.4861, 0.0405], ["H", "2i", 0.1904, 0.7656, 0.4656], ["H", "2i", 0.2447, 0.811, 0.2015], ["H", "2i", 0.3248, 0.0937, 0.4004], ["H", "2i", 0.3904, 0.735, 0.3603], ["H", "2i", 0.407, 0.4082, 0.4789], ["H", "2i", 0.4244, 0.9007, 0.5672], ["H", "2i", 0.4319, 0.9492, 0.686], ["H", "2i", 0.4526, 0.6093, 0.6845]], "relaxed_in": "r²SCAN+rVV10", "starting_structure": "a measured one from the Crystallography Open Database"}, "ground_state": {"method": "r²SCAN+rVV10", "program": "our DFT code", "energy_above_hull_meV_per_atom": 147, "magnetic_order": "none"}, "notes_on_the_results": {"notes": ["What a shell has below the lowest energy that is counted, as in the 2s bands of N, O and F, is left out, so its count can be short. That limit may run through a band here, so the marks and centres of H 1s may depend on it.", "The remaining notes are on the crystal's structure and ground state.", "Its volume ends 6% smaller than in the measured structure from which it began. The calculation leaves out thermal and zero-point expansion."]}, "run_times": {"this_property": ["Our DFT code, r²SCAN+rVV10 single point with density of states (66 atoms, 60 k-points, 360-point k-mesh for the density of states): 2.4 min on 16 vCPUs (AMD EPYC)."]}}